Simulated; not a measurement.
{"formula": "Ca6IrZn", "space_group": "Amm2", "property": "Bader charges", "method": {"name": "r²SCAN, with Bader's analysis of the density", "program": "our DFT code", "known_error": "In our tests on over 100 crystals, our DFT code's and VASP's mean charges of an element differed by 0.01 e in the median, and by about 0.3 e at most, in perchlorates, where our DFT code's match a calculation with all the electrons."}, "notes": ["Sites are numbered by element in the order of the structure's list, and are given only where an element's atoms differ by 0.05 e or more.", "A Bader charge is not an oxidation state: in a salt it's usually smaller, and in an alloy it also counts how the atoms share the space.", "Our own script averages the atoms' charges, and gives any maximum of the density on a bond between two like atoms of a non-metal or metalloid to those atoms.", "Electrons between the atoms, as in an electride, count as an atom's unless the density has a maximum there.", "The values leave out spin–orbit coupling."], "caution": "The crystal's structure or ground state is in some doubt; see the notes after the results.", "structure": {"cell": {"a": 9.519, "b": 4.141, "c": 12.856}, "sites": [["Ca", "2a", 0, 0, 0], ["Ca", "2b", 0.5, 0, 0.1526], ["Ca", "4c", 0.1726, 0, 0.737], ["Ca", "4c", 0.3005, 0, 0.4382], ["Ir", "2a", 0, 0, 0.3448], ["Zn", "2b", 0.5, 0, 0.833]], "relaxed_in": "r²SCAN", "starting_structure": "a calculated one from the Open Quantum Materials Database"}, "values": {"mean_charges_e": {"Ca": 1.02, "Ir": -3.27, "Zn": -2.83}, "charges_of_unlike_sites_e": {"Ca1": 1.08, "Ca2": 1.07, "Ca3": 1.11, "Ca4": 0.87}, "mean_basin_volumes_Å3": {"Ca": 22.5, "Ir": 57.5, "Zn": 61.1}}, "ground_state": {"method": "r²SCAN", "program": "our DFT code", "energy_above_hull_meV_per_atom": 22, "magnetic_order": "ferromagnetic", "kind_of_order_is_decided_in_this_method": false}, "notes_on_the_results": {"notes": ["The remaining notes are on the crystal's structure and ground state.", "DFT often gives a metal weak moments that the real one lacks, so this one's may not be real."]}, "run_times": {"this_property": ["Our DFT code, r²SCAN single point with Bader charges (8 atoms, 400 k-points, spin-polarised): 1.8 min on 16 vCPUs (AMD EPYC)."]}}